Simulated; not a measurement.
{"material": "amorphous SiO₂/largely crystalline HfO₂ with an oxide layer of 50% Dy and 50% Ra, at 3.6×10¹⁴ cations/cm²", "family": "thinner and thicker dipole layers between amorphous silica and largely crystalline hafnia", "design": {"dopant": "Ra", "codopant": "Dy", "share": 50, "cations": 4}, "added_cations_1e14_per_cm2": {"Dy": 1.81, "Ra": 1.81}, "method": "Learned potentials made this structure. NEP89 quenched the two films, and PET-MAD relaxed them, and then, with every mass set to 25 u, melted the middle of the stack at 5000 K, held it at 3200 K for 4.5 ps, cooled it to 1400 K in 9 ps and then to 100 K, and relaxed it. r²SCAN in our DFT code at 500 eV (PAW, Γ point, dipole correction) then relaxed it for up to 12 steps, towards 0.12 eV/Å. Atoms tagged 0 stayed where the potentials put them, and those tagged 2 moved as one body. The undoped stacks' and crystalline oxides' values were calculated beforehand in our DFT code, with the same PAW files. A threshold shift is the vacuum step of a blank, which is the same stack with a layer of HfO₂, less this stack's. The learned potential is poor for open 4f shells, so it melted Y in place of Dy, and only the DFT relaxation tells the two apart. There Dy is trivalent, with its 4f electrons held in the core, so their levels are left out of the gap. The blank's layer has as many cations as this one. What HSE06 adds to the blank is taken from a blank with eight. No cell was tested for whether bonds still join the silica to the hafnia.", "check_against_measurements": "At this dose the method failed its check. With La, Al and Y, mean shifts from the blank were 0.165 V off, where predicting no shift gives 0.166, though the three came out in the measured order. From the stack with no layer, which wasn't the check's zero, they were 0.05 V off. The measured values were interpolated or scaled from other doses, and the other elements and quantities are unchecked at this one. Measured with Dy alone, in other stacks: about −0.25 V from a 1 nm cap, of which an unknown share reached the interface (Van Elshocht et al., Journal of Vacuum Science and Technology B 27, 209, 2009). No measured shift was compared for Ra.", "limits": "There is no silicon channel, gate metal or fixed charge, and the layer was put at the interface by hand. The potentials have no explicit long-range electrostatics. PET-MAD's energies favour large dipoles more than r²SCAN's do, so it probably exaggerates differences between layers. The slab's free faces can set its gap. The melt's height is fixed by an assumed volume for each oxide, which the added thickness mostly repeats.", "note": "This is one small glass. Its step scatters from glass to glass by 0.6 to 1.2 V, depending on the layer, so only the mean of many is a prediction. A state's shares are as our DFT code divides it among the atoms, and another division would give other shares.", "caution": "Some of these results are doubtful; see the notes after them.", "zero_of_the_shifts": "The blank only adds HfO₂ to HfO₂, which should shift nothing, yet its vacuum step lies 0.21 ± 0.05 V from that of the stack with no layer, for an unknown cause. So the zero of these shifts is unsure by about that much, and those from the blank were mostly more negative than the measured ones.", "threshold_shift_of_all_cells_V": {"mean": -0.518, "standard_error": 0.079, "cells": 128, "mean_from_the_stack_with_no_layer": -0.305}, "r2SCAN": {"vacuum_step_hafnia_less_silica_eV": -0.925, "slab_gap_eV": 3.302, "highest_filled_state_shares": {"Si": 0.0, "O": 0.94, "Hf": 0.05, "Ra": 0.0, "Dy": 0.0}, "lowest_empty_state_shares": {"Si": 0.02, "O": 0.56, "Hf": 0.34, "Ra": 0.07, "Dy": 0.01}, "threshold_shift_V": -0.307, "largest_force_left_eV_per_angstrom": 0.093, "dopants": {"Dy": {"effective_coordination_number": 5.2, "oxygen_bond_angstrom": 2.283, "share_of_its_oxygens_on_Si": 0.67, "share_of_its_oxygens_on_Hf": 0.75}, "Ra": {"effective_coordination_number": 5.81, "oxygen_bond_angstrom": 2.887, "share_of_its_oxygens_on_Si": 0.38, "share_of_its_oxygens_on_Hf": 0.77}}, "Si_O_Si_bridges": 43, "oxygens_on_one_Si": 10, "O_O_bonds": 0}, "structure_from_the_learned_potentials": {"cell_angstrom": [10.5, 10.5, 28.0], "elements": "Si Si O O Si O Si O Si Si O O O O O O Si O O Si O O Si O O O O O Si O O O O Si O O Si Si O O Si O Si Si O O Si Si O O O O O O Si O O O O O O O Si O O Si O Si Si O O Si O O O Hf Hf O Hf Hf O Hf Hf O O O O O O Hf O O O O O O O O O Hf Hf O O O Hf Hf O O O Hf O O O O Hf O Hf O O Hf Hf O Hf Hf Hf Hf O O O O O Hf O Hf O O O O O Hf O O O Hf Ra O O Dy O Ra Dy O O", "tags": "101011110001111000100001101100000001100111100011101010011100011000010001112212221112122122111221222121121112122221211122121121211122221121211122111111111", "positions_angstrom": [[0.672, 3.505, 11.562], [3.743, 7.962, 6.064], [10.372, 7.498, 12.538], [6.683, 7.696, 7.959], [9.886, 6.241, 11.75], [1.231, 7.94, 9.336], [7.865, 9.625, 11.081], [2.728, 5.644, 9.155], [7.82, 4.75, 7.117], [2.595, 2.684, 7.393], [5.491, 1.182, 6.23], [9.318, 4.922, 14.52], [5.945, 6.222, 12.967], [4.09, 1.416, 14.819], [6.458, 10.081, 10.308], [7.615, 5.301, 8.635], [2.109, 6.927, 8.373], [10.08, 1.79, 8.23], [6.293, 6.737, 10.397], [6.416, 6.373, 8.843], [4.412, 10.348, 8.192], [3.906, 3.559, 7.712], [4.159, 0.345, 6.656], [8.617, 0.325, 11.942], [7.375, 8.411, 12.102], [9.396, 4.462, 6.953], [4.438, 2.803, 12.541], [4.293, 1.265, 10.453], [6.806, 7.455, 6.347], [1.114, 6.364, 7.241], [6.284, 1.548, 8.727], [2.072, 2.208, 8.829], [2.573, 7.153, 5.212], [4.028, 4.717, 8.833], [5.128, 5.672, 8.18], [0.089, 3.411, 10.068], [10.079, 7.962, 9.456], [6.64, 1.864, 7.161], [7.368, 5.939, 6.091], [2.213, 2.976, 11.426], [8.785, 1.723, 16.176], [0.403, 4.979, 12.138], [10.195, 0.856, 12.113], [9.496, 8.738, 6.419], [3.752, 9.564, 5.764], [1.523, 3.654, 6.72], [3.842, 2.827, 14.049], [0.573, 1.992, 9.439], [4.385, 3.944, 10.211], [0.493, 5.216, 5.024], [8.271, 5.849, 12.114], [6.892, 3.44, 6.884], [10.295, 2.486, 12.509], [9.544, 8.254, 7.98], [1.056, 6.641, 5.649], [9.782, 6.514, 10.141], [9.123, 9.051, 10.232], [0.422, 0.857, 10.613], [3.296, 7.754, 7.628], [2.926, 1.389, 6.503], [8.011, 1.134, 6.764], [0.437, 0.109, 13.328], [3.791, 2.701, 11.066], [10.473, 7.84, 5.467], [5.292, 7.533, 5.731], [9.605, 1.288, 6.736], [10.063, 10.273, 6.354], [5.333, 0.478, 9.449], [0.107, 3.94, 6.016], [7.954, 8.522, 5.877], [10.096, 2.412, 5.627], [6.933, 6.834, 11.878], [3.389, 9.593, 18.667], [8.928, 2.216, 17.78], [1.954, 4.046, 21.159], [8.673, 0.545, 22.541], [5.546, 2.292, 16.216], [4.672, 7.551, 20.966], [3.427, 0.547, 22.55], [6.088, 2.296, 21.44], [5.697, 7.788, 17.232], [1.821, 9.1, 17.498], [0.442, 4.086, 15.005], [9.924, 4.049, 20.955], [3.301, 2.274, 19.662], [9.923, 0.548, 20.959], [4.723, 2.3, 22.917], [5.9, 9.32, 19.299], [4.672, 0.551, 20.963], [0.84, 5.797, 21.441], [8.534, 0.104, 16.371], [8.181, 7.657, 17.334], [5.976, 4.03, 17.35], [9.921, 7.548, 20.956], [1.953, 7.549, 21.161], [5.93, 2.227, 19.377], [9.971, 2.3, 22.915], [7.531, 9.298, 22.965], [7.53, 5.793, 22.97], [7.107, 9.438, 17.598], [6.087, 9.297, 21.443], [3.101, 4.802, 17.96], [1.644, 5.678, 15.391], [2.28, 2.297, 22.976], [9.581, 7.588, 18.822], [10.054, 0.572, 18.765], [4.007, 2.253, 17.392], [2.281, 9.298, 22.975], [0.583, 9.224, 19.278], [3.425, 7.547, 22.552], [7.202, 0.547, 21.149], [4.673, 4.054, 20.965], [1.952, 0.547, 21.162], [2.125, 9.284, 15.555], [0.84, 2.297, 21.444], [0.392, 2.316, 19.38], [6.845, 5.918, 17.524], [5.543, 5.936, 19.197], [9.972, 9.293, 22.915], [8.676, 7.544, 22.542], [9.807, 3.952, 18.803], [7.529, 2.295, 22.964], [4.447, 0.869, 18.91], [4.522, 7.799, 18.866], [0.839, 9.296, 21.444], [1.594, 5.816, 17.414], [7.203, 4.047, 21.15], [2.988, 7.346, 17.598], [10.193, 2.115, 15.406], [0.236, 4.249, 17.045], [7.199, 7.545, 21.157], [3.425, 4.047, 22.552], [9.971, 5.794, 22.912], [8.676, 4.044, 22.54], [0.501, 5.773, 19.235], [0.866, 0.401, 17.245], [4.722, 5.798, 22.927], [5.871, 0.468, 17.116], [2.279, 5.798, 22.972], [4.459, 3.755, 18.888], [0.367, 7.602, 17.267], [8.619, 9.553, 18.926], [4.724, 9.3, 22.921], [6.085, 5.795, 21.448], [4.232, 6.671, 14.955], [2.228, 3.069, 14.267], [4.933, 3.813, 14.784], [7.265, 4.592, 14.068], [8.484, 5.524, 18.672], [9.745, 8.281, 14.719], [1.654, 0.834, 15.067], [7.541, 2.487, 15.426], [6.809, 5.929, 15.561]]}, "structure_after_r2SCAN": {"cell_angstrom": [10.5, 10.5, 28.0], "elements": "Si Si O O Si O Si O Si Si O O O O O O Si O O Si O O Si O O O O O Si O O O O Si O O Si Si O O Si O Si Si O O Si Si O O O O O O Si O O O O O O O Si O O Si O Si Si O O Si O O O Hf Hf O Hf Hf O Hf Hf O O O O O O Hf O O O O O O O O O Hf Hf O O O Hf Hf O O O Hf O O O O Hf O Hf O O Hf Hf O Hf Hf Hf Hf O O O O O Hf O Hf O O O O O Hf O O O Hf Ra O O Dy O Ra Dy O O", "tags": "101011110001111000100001101100000001100111100011101010011100011000010001112212221112122122111221222121121112122221211122121121211122221121211122111111111", "positions_angstrom": [[0.668, 3.605, 11.54], [3.743, 7.962, 6.064], [10.416, 7.621, 12.553], [6.683, 7.696, 7.959], [9.899, 6.364, 11.791], [1.241, 7.955, 9.326], [7.9, 9.725, 11.052], [2.726, 5.642, 9.148], [7.82, 4.75, 7.117], [2.595, 2.684, 7.393], [5.491, 1.182, 6.23], [9.502, 5.404, 14.606], [5.98, 6.457, 13.03], [4.077, 1.834, 15.009], [6.456, 10.127, 10.306], [7.615, 5.301, 8.635], [2.109, 6.927, 8.373], [10.08, 1.79, 8.23], [6.315, 6.751, 10.399], [6.416, 6.373, 8.843], [4.412, 10.348, 8.192], [3.906, 3.559, 7.712], [4.159, 0.345, 6.656], [8.619, 0.437, 11.915], [7.429, 8.508, 12.049], [9.396, 4.462, 6.953], [4.424, 2.873, 12.59], [4.294, 1.313, 10.478], [6.806, 7.455, 6.347], [1.114, 6.364, 7.241], [6.284, 1.548, 8.727], [2.072, 2.208, 8.829], [2.573, 7.153, 5.212], [4.028, 4.717, 8.833], [5.128, 5.672, 8.18], [0.124, 3.478, 10.025], [10.086, 8.026, 9.466], [6.64, 1.864, 7.161], [7.368, 5.939, 6.091], [2.208, 3.045, 11.432], [8.905, 2.232, 16.275], [0.42, 5.09, 12.094], [10.184, 0.982, 12.128], [9.496, 8.738, 6.419], [3.752, 9.564, 5.764], [1.523, 3.654, 6.72], [3.898, 3.17, 14.102], [0.572, 2.031, 9.442], [4.398, 3.967, 10.216], [0.493, 5.216, 5.024], [8.291, 5.966, 12.162], [6.892, 3.44, 6.884], [10.239, 2.611, 12.446], [9.544, 8.254, 7.98], [1.056, 6.641, 5.649], [9.743, 6.614, 10.176], [9.166, 9.178, 10.189], [0.435, 0.921, 10.636], [3.296, 7.754, 7.628], [2.926, 1.389, 6.503], [8.011, 1.134, 6.764], [0.425, 0.321, 13.391], [3.793, 2.754, 11.115], [10.473, 7.84, 5.467], [5.292, 7.533, 5.731], [9.605, 1.288, 6.736], [10.063, 10.273, 6.354], [5.317, 0.508, 9.464], [0.107, 3.94, 6.016], [7.954, 8.522, 5.877], [10.096, 2.412, 5.627], [6.955, 6.943, 11.879], [3.565, 10.162, 18.737], [9.108, 2.724, 17.871], [2.127, 4.619, 21.278], [8.847, 1.118, 22.659], [5.62, 2.822, 16.298], [4.845, 8.124, 21.084], [3.6, 1.12, 22.669], [6.261, 2.87, 21.559], [5.847, 8.371, 17.316], [1.992, 9.647, 17.58], [0.62, 4.587, 15.146], [10.098, 4.622, 21.073], [3.5, 2.836, 19.807], [10.097, 1.121, 21.077], [4.896, 2.873, 23.035], [6.073, 9.89, 19.415], [4.846, 1.124, 21.081], [1.014, 6.37, 21.559], [8.637, 0.618, 16.425], [8.333, 8.207, 17.493], [6.069, 4.61, 17.372], [10.095, 8.121, 21.074], [2.126, 8.122, 21.279], [6.128, 2.802, 19.49], [10.144, 2.873, 23.033], [7.704, 9.871, 23.083], [7.704, 6.366, 23.088], [7.276, 10.012, 17.705], [6.261, 9.87, 21.561], [3.193, 5.365, 18.23], [1.828, 6.186, 15.507], [2.454, 2.87, 23.094], [9.758, 8.159, 18.938], [10.254, 1.138, 18.88], [4.158, 2.83, 17.543], [2.455, 9.871, 23.094], [0.766, 9.788, 19.386], [3.599, 8.12, 22.671], [7.376, 1.12, 21.268], [4.846, 4.628, 21.084], [2.126, 1.12, 21.281], [2.281, 9.754, 15.632], [1.013, 2.87, 21.563], [0.562, 2.877, 19.496], [6.983, 6.48, 17.592], [5.722, 6.515, 19.295], [10.145, 9.866, 23.034], [8.85, 8.116, 22.66], [9.962, 4.509, 18.915], [7.703, 2.868, 23.082], [4.638, 1.425, 19.031], [4.696, 8.372, 18.956], [1.012, 9.869, 21.562], [1.753, 6.364, 17.532], [7.376, 4.62, 21.269], [3.148, 7.89, 17.72], [10.295, 2.625, 15.472], [0.408, 4.78, 17.166], [7.373, 8.118, 21.275], [3.599, 4.62, 22.67], [10.145, 6.367, 23.03], [8.849, 4.617, 22.658], [0.625, 6.346, 19.344], [1.007, 0.924, 17.3], [4.896, 6.371, 23.045], [6.006, 1.029, 17.236], [2.453, 6.371, 23.09], [4.635, 4.319, 19.008], [0.527, 8.154, 17.38], [8.798, 10.144, 19.026], [4.898, 9.873, 23.04], [6.259, 6.368, 21.566], [4.323, 7.403, 14.971], [2.287, 3.495, 14.278], [5.028, 4.179, 14.734], [7.368, 5.039, 14.238], [8.608, 6.012, 18.726], [9.865, 8.457, 14.822], [1.64, 1.24, 15.077], [7.648, 3.013, 15.565], [7.005, 6.527, 15.621]]}, "notes_on_the_results": {"known_limit": "Where our DFT code holds a lanthanide's 4f shell in the core, it uses pslibrary's PAW files with an added f projector. That projector was set by agreement with VASP, so a repeat in VASP isn't wholly independent. "}, "run_times": ["melt and quench of 2 cells with the learned potential PET-MAD, 64 runs (153 atoms): 2,595 to 5,361 s each on 4 vCPUs (AMD EPYC, Intel Xeon).", "r²SCAN relaxation in our DFT code, 128 runs (153 atoms): 208 to 2,687 s each on 16 vCPUs (AMD EPYC, Intel Xeon).", "HSE06 single point in our DFT code, 4 runs (153 atoms): 413 to 945 s each on 16 vCPUs (AMD EPYC, Intel Xeon)."]}